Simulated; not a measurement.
{"formula": "Sr4FeSbO8", "space_group": "Cmmm", "property": "band gap and magnetic moments under pressure", "method": {"name": "r²SCAN+U (U = 2.5 eV on Fe), from cells of slightly less and more volume with the shape and atoms relaxed, at 0 K", "program": "dft", "known_error": "In our tests of r²SCAN on nine mostly stiff crystals without moments, the gap's dE/d ln V was on average 1.0 eV from the measured one and its dE/dP 7 meV per GPa, though a soft crystal's error per GPa can be many times that, and those tests say nothing of a magnet's slopes."}, "notes": ["The slopes leave out spin–orbit coupling, which can change them.", "The remaining notes are on the crystal's structure and ground state.", "In our tests on oxides, the gap in r²SCAN with a U missed measured ones by 0.5 eV on average, and was about as often too wide as too narrow.", "r²SCAN+U can choose the wrong magnetic order, or give one to a crystal that really has none."], "caution": "Some of these results are doubtful; see the notes after them.", "values": {"gap_slope_with_pressure_meV_per_GPa": 6.4, "gap_slope_with_log_volume_eV": -0.8, "least_direct_gap_slope_with_log_volume_eV": -0.96, "log_moment_slope_with_log_volume": 0.02, "hydrostatic_bulk_modulus_GPa": 125}, "structure": {"cell": {"a": 5.604, "b": 12.591, "c": 5.602}, "sites": [["Sr", "4i", 0, 0.3529, 0], ["Sr", "4j", 0, 0.1445, 0.5], ["Fe", "2a", 0, 0, 0], ["Sb", "2c", 0.5, 0, 0.5], ["O", "4i", 0, 0.161, 0], ["O", "4j", 0, 0.3404, 0.5], ["O", "8o", 0.2523, 0, 0.2543]], "relaxed_in": "r²SCAN+U (U = 2.5 eV on Fe)", "starting_structure": "a guess, made by putting other elements into another crystal's structure, and relaxing or resizing it with learned potentials"}, "ground_state": {"method": "r²SCAN+U", "program": "dft", "energy_above_hull_meV_per_atom": 0, "band_gap_eV": 2.53, "band_gap_with_spin_orbit_eV": 2.52, "magnetic_order": "antiferromagnetic"}, "notes_on_the_results": {"notes": ["With 2% less and more volume (steps of 0.02 in ln V), and the shape and atoms relaxed, in the same magnetic order, the pressure changes by +2.63 and −2.38 GPa, which is a bulk modulus of 125 GPa. Each 1% of volume changes a by 0.37%, b by 0.26% and c by 0.37%.", "The r²SCAN+U gap changes by +15 meV when squeezed and by −17 meV when stretched, so dE/d ln V is −0.80 eV and dE/dP is 6.4 meV per GPa.", "The least direct gap changes by +18 meV when squeezed and by −20 meV when stretched, so its dE/d ln V is −0.96 eV and its dE/dP is 7.6 meV per GPa.", "The integral of the spin density's size, which is 0.35 μB per atom, changes by −0.04% when squeezed and by +0.04% when stretched, so d ln m/d ln V is 0.02.", "A slope of under 1 eV in the volume is within the method's error, so even its sign is unsure."]}, "run_times": {"this_property": ["r²SCAN+U relaxation in a fixed cell, 7 runs (28 atoms, 120 k-points, spin-polarised): from 34 s (3 steps) to 53 s (4 steps) on 16 vCPUs (AMD EPYC), summing to 5.2 min.", "r²SCAN+U single point with band energies, 3 runs (28 atoms, 120 k-points, bands at 49 k-points, spin-polarised): 36 to 52 s each on 16 vCPUs (AMD EPYC), summing to 2.1 min.", "Together these used 2.0 vCPU-hours."]}}